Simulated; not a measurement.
{"formula": "Cr2NiRh9", "space_group": "P4/mmm", "property": "electric field gradients and quadrupole couplings", "method": {"name": "r²SCAN", "program": "our DFT code", "known_error": "In our tests on 74 crystals, none a known magnet or with a U, 83 quadrupole couplings lay typically 10% from the measured ones, but small ones can be far off, and in four salts with nearly degenerate d orbitals Fe's Mössbauer splittings were mostly 1.6 to 3 times too large."}, "notes": ["The gradients are for atoms at rest. Vzz is the tensor's principal value of largest size. A coupling is the size of eQVzz/h, for the isotope's tabulated quadrupole moment Q (Stone, IAEA, INDC(NDS)-0833, 2021). A site's number counts its element's sites in the structure's order.", "The gradient at Ni is less sure than the known error says. In our repeats of gradients over 0.3 × 10²¹ V/m² that passed our other checks, our DFT code's and VASP's sizes differed by over a quarter at 17 of 48 sites of Ni and 12 of 44 of Ir, against 4% of all others.", "The gradients are those of the magnetic state, whose order, uneven filling of the orbitals or slight distortion can give a site a gradient or an asymmetry that the structure's symmetry forbids. Where it makes a site's atoms differ, the largest is given. An NQR line leaves out the hyperfine field of that order, which would split it.", "The remaining notes are on the crystal's structure and ground state.", "r²SCAN puts the magnetic metals Cr, Fe and Co too low in energy beside many of their compounds, so one that has been made can seem unstable, most of all where that element is among its competing phases.", "r²SCAN can give a metal moments that are too large, or that the real one lacks, and can choose the wrong order."], "caution": "Some of these results are doubtful; see the notes after them.", "structure": {"cell": {"a": 3.769, "c": 11.319}, "sites": [["Cr", "2g", 0, 0, 0.3309], ["Ni", "1a", 0, 0, 0], ["Rh", "1c", 0.5, 0.5, 0], ["Rh", "2e", 0, 0.5, 0.5], ["Rh", "2h", 0.5, 0.5, 0.333], ["Rh", "4i", 0, 0.5, 0.1652]], "relaxed_in": "r²SCAN", "starting_structure": "a calculated one from the Alexandria database"}, "values": {"sites": {"Cr": {"Vzz_1e21_V_per_m2": -0.24, "asymmetry": 0.0, "Vzz_axis": "along c", "isotope": "53Cr", "quadrupole_coupling_size_MHz": 0.859, "highest_NQR_line_MHz": 0.429}, "Ni": {"Vzz_1e21_V_per_m2": -0.47, "asymmetry": 0.0, "isotope": "61Ni", "quadrupole_coupling_size_MHz": 1.82, "highest_NQR_line_MHz": 0.912}, "Rh1": {"Vzz_1e21_V_per_m2": -0.08, "asymmetry": 0.0}, "Rh2": {"Vzz_1e21_V_per_m2": -2.27, "asymmetry": 0.51}, "Rh3": {"Vzz_1e21_V_per_m2": -2.71, "asymmetry": 0.0}, "Rh4": {"Vzz_1e21_V_per_m2": -1.49, "asymmetry": 0.21}}}, "ground_state": {"method": "r²SCAN", "program": "our DFT code", "energy_above_hull_meV_per_atom": 6, "magnetic_order": "ferrimagnetic"}, "notes_on_the_results": {"notes": ["By Löwdin's projections, Cr's d orbitals hold 4.90 electrons, and dxy + dx²−y² − (dxz + dyz)/2 − dz² is −0.02, with z along the axis of Vzz. These counts move charge from anions to cations, so they compare only between sites with like neighbours, and to about 0.03 electron. A positive imbalance makes Vzz more positive, but uneven p orbitals, which aren't counted, often outweigh it.", "At Ni, Rh1, Rh2, Rh3 and Rh4, a coarser mesh of k-points may change the gradient by up to a quarter, or by 0.04 × 10²¹ V/m² where it is small."]}, "run_times": {"this_property": ["Our DFT code, r²SCAN single point with electric field gradients, 2 runs (12 atoms, spin-polarised): 31 s (1,152 k-points) and 37 s (588 k-points) on 16 vCPUs.", "Our DFT code, r²SCAN single point (12 atoms, 800 k-points, spin-polarised): 67 s on 16 vCPUs (Intel Xeon).", "Together these used 36 vCPU-minutes."]}}